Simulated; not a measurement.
{"formula": "Mg(OH)2", "space_group": "P-3m1", "property": "the elastic constants, and the bulk, shear and Young's moduli", "method": {"name": "small strains, starting from the crystal as relaxed in r²SCAN+D4", "program": "our DFT code", "run_in": "r²SCAN+D4", "as_run": ["Our DFT code strained the relaxed crystal, in r²SCAN+D4."], "by_quantity": ["bulk modulus: r²SCAN+D4, Hill's mean"], "in_general": "The cell is strained slightly along each independent direction, its atoms are relaxed, and the elastic constants are read from the stresses, in the ground state's own method and magnetic order. The moduli are Hill's means for a dense polycrystal at 0 K. They say how a perfect crystal gives at first, and nothing of when it yields or breaks. Our DFT code, VASP or ABINIT gives the forces and stresses, and our own scripts fit the constants to them. Outside our DFT code they also relax the atoms, and they correct VASP's stress for its cutoff."}, "notes": ["Our DFT code strained the relaxed crystal, in r²SCAN+D4."], "structure": {"cell": {"a": 3.135, "c": 4.632}, "sites": [["Mg", "1a", 0, 0, 0], ["O", "2d", "1/3", "2/3", 0.2237], ["H", "2d", "1/3", "2/3", 0.4309]], "relaxed_in": "r²SCAN+D4", "starting_structure": "a measured one from the Crystallography Open Database"}, "values": {"bulk_modulus_in_GPa": 58, "shear_modulus_in_GPa": 44, "Young's_modulus_in_GPa": 106}, "notes_on_the_results": {"notes": ["Elastic constants in GPa (atoms relaxed under strains of about 1%, x along a and y in the plane of a and b): C₁₁ = 176, C₁₂ = 49.3, C₁₃ = 15.3, C₃₃ = 73.5, C₄₄ = 30.2, C₁₄ = −2.1.", "A polycrystal, by Hill's mean: bulk modulus 58.3 GPa, shear modulus 44.3 GPa, Young's modulus 106 GPa, Poisson's ratio 0.20.", "A scan of these strained cells with the program dftd4 found no sharp step in D4."]}, "run_times": {"this_calculation": ["Our DFT code, r²SCAN+D4 relaxation in a fixed cell for the elastic constants, 5 runs (5 atoms, 486 k-points): from 2 s (1 step) to 22 s (5 steps) on 4 vCPUs (Intel Xeon), summing to 85 s.", "dftd4, D4 dispersion coefficients under strain (5 atoms): 1 s on 4 vCPUs (Intel Xeon).", "Together these used 5.7 vCPU-minutes."]}}